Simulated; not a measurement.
{"formula": "CoC4N2H4Cl2", "space_group": "Cmmm", "property": "electronic permittivity and Born charges", "method": {"name": "HSE06 perturbation theory, with the ions held, on the structure from r²SCAN+rVV10, in its magnetic order and averaged over that order's domains", "program": "dft", "known_error": "In our tests of HSE06 on 15 magnetic insulators, beside four in which it gave no value or didn't finish, the electronic permittivity was typically 6% from the measured one, and no crystal's mean error was much over 10%, except in two compounds of Eu, whose values were 20 and 51% too high, but no tested crystal was molecular or hydrogen-bonded or was made of layers or chains."}, "notes": ["The indices and the reflectance, at normal incidence, hold well below the gap and above the vibrations, and the polarisability is by Clausius and Mossotti's relation. A single permittivity is a mean over directions, and the single index and the reflectance follow from the mean electronic permittivity. The principal indices are listed lowest first, and the birefringence is their spread.", "Tensors have x along a and y in the plane of a and b, and a Born tensor is that of the atom at its site's listed position, with a row for each direction of the field.", "The structure's stability wasn't tested in HSE06.", "The remaining notes are on the crystal's structure and ground state.", "Without a U, the gap in r²SCAN+rVV10 of a compound with moments on an open d shell can be several times too narrow.", "r²SCAN+rVV10 can choose the wrong magnetic order, or give one to a crystal that really has none."], "caution": "The crystal's structure or ground state is in some doubt; see the notes after the results.", "structure": {"cell": {"a": 6.994, "b": 12.016, "c": 3.491}, "sites": [["Co", "2a", 0, 0, 0], ["C", "8p", 0.0989, 0.4051, 0], ["N", "4g", 0.3011, 0, 0], ["H", "8p", 0.178, 0.328, 0], ["Cl", "4j", 0, 0.1422, 0.5]], "relaxed_in": "r²SCAN+rVV10", "starting_structure": "a measured one from the Crystallography Open Database"}, "values": {"electronic_permittivity": 3.26, "refractive_index": 1.81, "principal_refractive_indices": [1.694, 1.825, 1.892], "birefringence": 0.198, "reflectance_below_the_gap": 0.082, "electronic_polarisability_Å3_per_formula_unit": 15.0, "electronic_permittivity_tensor": [[3.58, 0, 0], [0, 3.33, 0], [0, 0, 2.87]], "born_charges_e": [{"site": "Co", "mean": 1.94, "tensor": [[1.76, 0, 0], [0, 1.66, 0], [0, 0, 2.4]]}, {"site": "C", "mean": 0.07, "tensor": [[0.08, 0.03, 0], [-0.78, 0.04, 0], [0, 0, 0.1]]}, {"site": "N", "mean": -0.35, "tensor": [[-0.58, 0, 0], [0, -0.09, 0], [0, 0, -0.36]]}, {"site": "H", "mean": 0.18, "tensor": [[0.17, 0.02, 0], [0.1, 0.17, 0], [0, 0, 0.19]]}, {"site": "Cl", "mean": -1.12, "tensor": [[-0.79, 0, 0], [0, -1.15, 0], [0, 0, -1.42]]}]}, "ground_state": {"method": "r²SCAN+rVV10", "program": "dft", "energy_above_hull_meV_per_atom": 182, "magnetic_order": "antiferromagnetic"}, "notes_on_the_results": {"notes": ["Light that passes straight through the layers has indices of 1.694 and 1.892, which differ by 0.198.", "The remaining notes are on the crystal's structure and ground state.", "In its magnetic order, a distortion strains the crystal by up to 0.4% and shifts atoms by up to 0.02 Å, which is averaged out in the structure that is given."]}, "run_times": {"this_property": ["HSE06 single point (26 atoms, 16 k-points, spin-polarised): 17 s on 16 vCPUs (Intel Xeon).", "HSE06 DFPT permittivity and Born charges with their ground state (26 atoms, 16 k-points, further k-points of its own for the field's response, spin-polarised): 6.0 min on 32 vCPUs (Intel Xeon).", "Together these used 3.3 vCPU-hours."]}}